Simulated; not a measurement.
{"formula": "BaCa2CdS4", "space_group": "Cmcm", "property": "electric field gradients and quadrupole couplings", "method": {"name": "r²SCAN+rVV10", "program": "dft", "known_error": "In our tests on 74 crystals, 83 quadrupole couplings of various elements lay typically 10% from the measured ones, and within 25% four times in five, though small ones can be far off."}, "notes": ["The gradients are for atoms at rest. Vzz is the tensor's principal value of largest size. A coupling is the size of eQVzz/h, for the isotope's tabulated quadrupole moment Q (Stone, IAEA, INDC(NDS)-0833, 2021). A site's number counts its element's sites in the structure's order.", "The remaining notes are on the crystal's structure and ground state.", "The gap in r²SCAN+rVV10 is typically 20 to 30% too narrow, by our tests."], "caution": "Some of these results are doubtful; see the notes after them.", "structure": {"cell": {"a": 4.13, "b": 13.89, "c": 14.076}, "sites": [["Ba", "4c", 0, 0.1229, 0.25], ["Ca", "8f", 0, 0.3727, 0.0491], ["Cd", "4c", 0, 0.8517, 0.25], ["S", "4a", 0, 0, 0], ["S", "4c", 0, 0.4532, 0.25], ["S", "8f", 0, 0.2625, 0.6143]], "relaxed_in": "r²SCAN+rVV10", "starting_structure": "a calculated one from the Alexandria database"}, "values": {"sites": {"Ba": {"Vzz_1e21_V_per_m2": -3.51, "asymmetry": 0.03, "isotope": "137Ba", "quadrupole_coupling_size_MHz": 20.0, "highest_NQR_line_MHz": 10.0}, "Ca": {"Vzz_1e21_V_per_m2": 1.64, "asymmetry": 0.15, "isotope": "43Ca", "quadrupole_coupling_size_MHz": 1.62, "highest_NQR_line_MHz": 0.346}, "Cd": {"Vzz_1e21_V_per_m2": 0.99, "asymmetry": 0.58}, "S1": {"Vzz_1e21_V_per_m2": 1.75, "asymmetry": 0.42, "Vzz_axis": "at 88° to its shortest bond (to Ca)", "isotope": "33S", "quadrupole_coupling_size_MHz": 2.93, "highest_NQR_line_MHz": 1.51}, "S2": {"Vzz_1e21_V_per_m2": -5.89, "asymmetry": 0.97, "isotope": "33S", "quadrupole_coupling_size_MHz": 9.88, "highest_NQR_line_MHz": 5.66}, "S3": {"Vzz_1e21_V_per_m2": 5.65, "asymmetry": 0.07, "Vzz_axis": "towards a neighbouring Cd", "isotope": "33S", "quadrupole_coupling_size_MHz": 9.48, "highest_NQR_line_MHz": 4.75}}}, "ground_state": {"method": "r²SCAN+rVV10", "program": "dft", "energy_above_hull_meV_per_atom": 65, "magnetic_order": "none"}, "notes_on_the_results": {"notes": ["By Löwdin's projections, S1's p orbital along the axis of Vzz holds 1.66 electrons, and the two across it 1.67 each on average; S2's p orbital along the axis of Vzz holds 1.75 electrons, and the two across it 1.64 each on average; S3's p orbital along the axis of Vzz holds 1.62 electrons, and the two across it 1.69 each on average. These counts move charge from anions to cations, so they compare only between sites with like neighbours, and to about 0.03 electron. In our tests an imbalance of under 0.2 electron followed the gradient poorly.", "Where the asymmetry is near 1, Vzz's sign and axis say little."]}, "run_times": {"this_property": ["r²SCAN+rVV10 single point with electric field gradients (16 atoms, 96 k-points): 13 s on 16 vCPUs (Intel Xeon).", "r²SCAN+rVV10 single point (16 atoms, 96 k-points): 14 s on 16 vCPUs (Intel Xeon).", "Together these used 7.2 vCPU-minutes."]}}